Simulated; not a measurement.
{"formula": "Mg2VCl6", "space_group": "C2/m", "property": "magnetic ground state among collinear orders", "method": {"name": "r²SCAN+U+rVV10 (U = 1 eV on V)", "program": "dft", "known_error": "On oxides and halides with a U in our tests, it told rightly whether a magnet has a net moment or is an antiferromagnet in 158 of 184, missed measured ordered moments by 0.3 μB on average, and gave an order to 10 of 11 that really have none. Its competing phases and elements may have used any of our builds. Put on one zero, their energies agreed within 0.13 meV per atom in nine of ten, but about one magnetic run in fifty ended in another state."}, "notes": ["The moments are spins alone, and a site's is that within a sphere whose radius is about 0.4 of its atom's shortest bond.", "In our tests on five chlorides and bromides, the gap in r²SCAN with a U was up to 1.5 eV too narrow."], "caution": "Some of these results are doubtful; see the notes after them.", "structure": {"cell": {"a": 15.657, "b": 3.606, "c": 7.173, "beta": 102.47}, "sites": [["Mg", "4i", 0.3335, 0, 0.6668], ["V", "2a", 0, 0, 0], ["Cl", "4i", 0.1631, 0, 0.0911], ["Cl", "4i", 0.17, 0, 0.5753], ["Cl", "4i", 0.4967, 0, 0.7573]], "relaxed_in": "r²SCAN+U+rVV10 (U = 1 eV on V)", "starting_structure": "a calculated one from the Alexandria database"}, "values": {"magnetic_order": "antiferromagnetic", "kind_of_order_is_decided_in_this_method": true, "net_moment_μB_per_formula_unit": 0.0, "site_moments_μB": {"V": [2.49, -2.49]}, "list_of_orders": [{"order": "the ground state's order (spins opposed in all of the V–V pairs at 3.63 Å and all at 7.16 Å)", "energy_meV_per_magnetic_atom": -12.5}, {"order": "spins opposed in all of the V–V pairs at 3.63 Å and half at 7.16 Å", "energy_meV_per_magnetic_atom": -12.5}, {"order": "spins opposed in all of the V–V pairs at 3.63 Å and none at 7.16 Å", "energy_meV_per_magnetic_atom": -12.4}, {"order": "spins opposed in half of the V–V pairs at 3.63 Å and all at 7.16 Å", "energy_meV_per_magnetic_atom": -6.6}, {"order": "parallel spins", "energy_meV_per_magnetic_atom": 0}]}, "ground_state": {"method": "r²SCAN+U+rVV10", "program": "dft", "energy_above_hull_meV_per_atom": 0}, "notes_on_the_results": {"notes": ["By their coarse meshes of k-points, the list's energies can be several meV off.", "Spins are opposed in all of the V–V pairs at 3.61 Å. The spins form alternating (1 1 −1) layers, 3.2 Å apart.", "This is the lowest state found from 14 collinear starts. The list's distances and energies, per V, are from rougher runs with fewer k-points, on the structure relaxed from parallel spins. With the two compared states relaxed and with the full k-points, this state lies 14.3 meV per V below parallel spins. The list leaves out further states, from −6.5 up."]}}